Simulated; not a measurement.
{"property": "core-level binding energies and their shifts (XPS)", "surface": "bare Ge(100), with buckled dimers (p(2×2))", "species": "What this step leaves on the surface.", "step": "Dissociative adsorption, on bare Ge(100), with buckled dimers (p(2×2)): SiH₃(NiPr₂) dissociates at its bond to NiPr₂", "equation": "SiH₃(NiPr₂) → SiH₃* + NiPr₂*", "notation": "A star marks what is bound to the surface. NiPr₂ is diisopropylamido.", "molecules": ["SiH₃(NiPr₂), (diisopropylamino)silane (DIPAS)"], "structure_from": "r²SCAN+rVV10 in our DFT code relaxed it, after a search with a learned potential. In that functional the step's energy is -1.54 eV, where a negative one is downhill. That doesn't show that the step occurs, and the product may have lower forms.", "series": ["Core levels after a step on several surfaces: SiH₃(NiPr₂) dissociates at its bond to NiPr₂, changing the surface"], "slab": "The slab was cut from the bulk crystal, with 7 atomic layers and an H-capped back. The lowest 2 layers and their H are held. Here its cell has 56 Ge, 33 H, Si, 6 C and N in all, on 1.28 nm², which makes 0.78 of the added species per nm². The p(2×2) buckling stands in for the real face's closely related c(4×2).", "definition": "A binding energy is the energy that takes one electron out of that atom's core shell, with the other electrons relaxed and the nuclei held, as in the main line of an X-ray photoelectron spectrum (XPS). It counts from the clean face's vacuum level, with the substrate's own lines held where they are on the clean face, as spectra are aligned in practice. A measured spectrum counts from the sample's Fermi level, and so lies several eV lower, so it's the distances between the lines here, the substrate's included, that compare with one. A shift is this line less the other, so that a positive one is a higher binding energy. Its initial-state part is the change in the depth of the shell's Kohn–Sham level without a hole, and its final-state part is the rest, which is negative where the hole is better screened. Satellites, multiplets and vibrations are left out.", "method": "Plane-wave PAW DFT in VASP 6.6.1, in r²SCAN, HSE06 and PBEsol, all on that one structure, with a cutoff of 450 eV, real-space projectors, Gaussian smearing of 0.05 eV, a shifted 2×2 mesh, and the Coulomb kernel cut off across the vacuum. The PAW files are Ge_d, H, Si_GW, C and N_GW. Each energy is the difference of two self-consistent total energies, with and without the hole (ΔSCF). The hole is spherical and has no spin, and the rest of the core is frozen. The runs have no spin. The electron leaves the slab. Our own classical correction turns the thin slab, with a hole in every cell, into a thick solid with one hole. It treats the hole as a charge in a layered dielectric (after Komsa and Pasquarello, Phys. Rev. Lett. 110, 095505, 2013), whose permittivity is the slab's own answer to a field in r²SCAN. With a hole the bands' fillings are held, with few or no empty bands, so VASP's warnings of too few bands and of their order are expected. The energy is minimised until a step gains under 3 meV, or for at most 16 steps (twice, if those still gain over 30), in PBEsol from the ground state's orbitals, and then in each other functional from the last one's. That aims at the state which grows out of the ground state, though where the hole pulls an empty level down, electrons can drift into it. Ge's 3d shell is in the valence, so a hole in its 3p shell stands in for one in 3d. HSE06 took one point of that mesh, plus r²SCAN's change from there to the whole mesh. Charges are Bader's, from critic2, and count the hole's own. They're only a rough guide to a shift, since a hole makes its atom's basin swell, and the border between two atoms of one element moves easily. So a species' gain of Bader electrons overstates what the hole draws from the slab, most of all where its atom is bonded to the surface. A bond here is a distance within about 0.4 Å of the sum of two covalent radii. For H that is 0.3 Å, so a line's fragment may be named without an H that bridges to the surface.", "scale": "The calculation gives only differences, so each functional is made to match one measured line of each element, which no shift depends on: Si 2p3/2 at 107.1 eV in SiH4 gas (our estimate from the 107.3 eV that Ozaki et al., 2016 give for Si 2p, which we take for the doublet's centre); N 1s at 405.52 eV in NH3 gas (as given by Jana and Herbert, 2023); C 1s at 290.84 eV in CH4 gas (as given by Wang and Chong, 2025); Ge 3d5/2 at 36.85 eV in GeH4 gas (our estimate from the unresolved doublet's 36.9 eV in Perry and Jolly, 1973, on a later calibration).", "known_errors": "Our lab check was on bare and ended faces of Si, Ge, diamond and SiC, small organic molecules on Si and Ge, and bare III–V faces. r²SCAN missed 31 measured shifts between two lines of one element in one sample by 0.12 eV on average, or 25% of their mean size (HSE06 by 0.12 eV and PBEsol by 0.14 eV), and by 0.6 at most, and had the right sign in 24 of the 25 of 0.2 eV or more. It missed 6 distances between lines of unlike elements by 0.17 eV on average, or 0.06% (HSE06 by 0.16 eV and PBEsol by 0.24 eV), and by 0.3 at most. In a change of those from one species or surface to another it missed by 0.23 eV, or 25% of the changes' mean size. That met our own marks. It had no case like this one, with such a species on this sort of substrate, so these values' errors may be larger. On the molecules by which we chose the PAW files, r²SCAN's shifts differed on average from those of all-electron PySCF, whose whole core relaxes, by 0.18 eV for Si (7%; 6 molecules; 0.11 eV in the final-state part alone), 0.04 eV for N (1%; 8 molecules; 0.02 eV in the final-state part alone), 0.05 eV for C (1%; 10 molecules; 0.03 eV in the final-state part alone) and 0.04 eV for Ge (1%; 5 molecules; 0.10 eV in the final-state part alone). In tests on a few insulators and semiconductors, a line moved by 0.03 eV on average and 0.16 at most with the holes twice as far apart, at the same coverage (21 holes, in PBEsol); by 0.03 eV on average and 0.10 at most with a thicker slab (9 holes, in PBEsol); by 0.01 eV on average and 0.08 at most with a finer k-mesh (15 holes, in PBEsol); by 0.03 eV on average and 0.13 at most with a cutoff of 600 eV and exact projectors (9 holes, in r²SCAN). No shift of a surface species from a free molecule was checked against measurements, and such a one also has the error of the face's vacuum level. The lines are for this coverage, and include the field of the species in the other cells. In three PBEsol tests outside metals, a quarter of the coverage moved a line by 0.14 to 0.37 eV, or 14 to 27% of the species' change to the vacuum level. A line also depends on its structure: bonds 0.02 Å shorter moved one molecule's Hf 4f by 0.22 eV.", "substrate": {"about": "Its own lines are of a hole on one atom near the clean slab's middle, which is only 4 Å under its outermost atoms, moved by their initial-state shifts to the mean of that element's atoms there.", "binding_energy_eV": {"Ge 3d5/2": {"r²SCAN": 33.8, "HSE06": 33.82, "PBEsol": 33.82}}, "standard_deviation_of_those_atoms'_levels_in_r²SCAN_eV": {"Ge": 0.07}, "electronic_permittivity_in_the_slab's_middle_in_r²SCAN": 17.2, "change_of_the_vacuum_level_from_the_clean_face's_in_r²SCAN_eV": -0.42}, "lines": [{"line": "Si 2p3/2", "atom": "Si1", "which_is": "Si in SiH3, bonded to 3 H, and to Ge of the surface", "atoms_like_it_with_itself": 1, "bond_lengths_ang": {"H": [1.49, 1.49, 1.49], "surface Ge": [2.38]}, "height_over_the_clean_face's_outermost_heavy_atom_ang": 1.7, "binding_energy_eV": {"r²SCAN": 104.73, "HSE06": 104.71, "PBEsol": 104.71}, "shifts": [{"from": "free SiH3(NiPr2)'s Si bonded to 3 H and N", "eV": {"r²SCAN": -1.68, "HSE06": -1.73, "PBEsol": -1.67}, "initial-state_part_in_r²SCAN_eV": 0.6, "final-state_part_in_r²SCAN_eV": -2.28}], "in_r²SCAN": {"bader_charge_without_and_with_the_hole_e": [2.05, 1.14], "species'_gain_of_bader_electrons_with_the_hole": 0.74, "correction_for_the_hole's_images_already_included_eV": 2.57}}, {"line": "N 1s", "atom": "N2", "which_is": "N in C6H14N, bonded to 2 C, and to Ge of the surface", "atoms_like_it_with_itself": 1, "bond_lengths_ang": {"C": [1.47, 1.47], "surface Ge": [1.85]}, "height_over_the_clean_face's_outermost_heavy_atom_ang": 1.5, "binding_energy_eV": {"r²SCAN": 402.32, "HSE06": 402.3, "PBEsol": 402.44}, "shifts": [{"from": "free SiH3(NiPr2)'s N bonded to 2 C and Si", "eV": {"r²SCAN": -1.31, "HSE06": -1.36, "PBEsol": -1.36}, "initial-state_part_in_r²SCAN_eV": 0.95, "final-state_part_in_r²SCAN_eV": -2.26}], "in_r²SCAN": {"bader_charge_without_and_with_the_hole_e": [-1.25, -1.19], "species'_gain_of_bader_electrons_with_the_hole": 0.36, "correction_for_the_hole's_images_already_included_eV": 2.58}}, {"line": "C 1s", "atom": "C3", "which_is": "C in C6H14N, bonded to H, N and 2 C", "atoms_like_it_with_itself": 2, "bond_lengths_ang": {"H": [1.09], "N": [1.47], "C": [1.53, 1.53]}, "height_over_the_clean_face's_outermost_heavy_atom_ang": 1.9, "binding_energy_eV": {"r²SCAN": 290.33, "HSE06": 290.33, "PBEsol": 290.33}, "shifts": [{"from": "free SiH3(NiPr2)'s C bonded to H, N and 2 C", "eV": {"r²SCAN": -1.03, "HSE06": -1.08, "PBEsol": -1.1}, "initial-state_part_in_r²SCAN_eV": 0.56, "final-state_part_in_r²SCAN_eV": -1.59}], "in_r²SCAN": {"bader_charge_without_and_with_the_hole_e": [0.45, -0.72], "species'_gain_of_bader_electrons_with_the_hole": 0.21, "correction_for_the_hole's_images_already_included_eV": 2.71}}, {"line": "C 1s", "atom": "C4", "which_is": "C in C6H14N, bonded to 3 H and C", "atoms_like_it_with_itself": 4, "bond_lengths_ang": {"H": [1.09, 1.09, 1.09], "C": [1.53]}, "height_over_the_clean_face's_outermost_heavy_atom_ang": 2.0, "binding_energy_eV": {"r²SCAN": 289.23, "HSE06": 289.21, "PBEsol": 289.18}, "shifts": [{"from": "free SiH3(NiPr2)'s C bonded to 3 H and C", "eV": {"r²SCAN": -1.08, "HSE06": -1.11, "PBEsol": -1.16}, "initial-state_part_in_r²SCAN_eV": 0.5, "final-state_part_in_r²SCAN_eV": -1.58}], "in_r²SCAN": {"bader_charge_without_and_with_the_hole_e": [0.1, -1.12], "species'_gain_of_bader_electrons_with_the_hole": 0.15, "range_of_the_like_atoms'_initial-state_shifts_from_this_one_eV": [-0.01, 0.19], "correction_for_the_hole's_images_already_included_eV": 2.73}}, {"line": "Ge 3d5/2", "atom": "Ge5", "which_is": "surface Ge bonded to 3 Ge, and to Si of the species", "atoms_like_it_with_itself": 1, "bond_lengths_ang": {"Ge": [2.46, 2.46, 2.51], "species Si": [2.38]}, "height_over_the_clean_face's_outermost_heavy_atom_ang": -0.4, "binding_energy_eV": {"r²SCAN": 33.67, "HSE06": 33.7, "PBEsol": 33.71}, "shifts": [{"from": "the substrate's own line", "eV": {"r²SCAN": -0.13, "HSE06": -0.12, "PBEsol": -0.11}, "initial-state_part_in_r²SCAN_eV": -0.24, "final-state_part_in_r²SCAN_eV": 0.11}], "in_r²SCAN": {"bader_charge_without_and_with_the_hole_e": [-0.17, -0.66], "correction_for_the_hole's_images_already_included_eV": 2.34}}, {"line": "Ge 3d5/2", "atom": "Ge6", "which_is": "surface Ge bonded to 3 Ge, and to N of the species", "atoms_like_it_with_itself": 1, "bond_lengths_ang": {"Ge": [2.48, 2.51, 2.51], "species N": [1.85]}, "height_over_the_clean_face's_outermost_heavy_atom_ang": -0.3, "binding_energy_eV": {"r²SCAN": 34.22, "HSE06": 34.27, "PBEsol": 34.2}, "shifts": [{"from": "the substrate's own line", "eV": {"r²SCAN": 0.42, "HSE06": 0.45, "PBEsol": 0.38}, "initial-state_part_in_r²SCAN_eV": 0.23, "final-state_part_in_r²SCAN_eV": 0.19}], "in_r²SCAN": {"bader_charge_without_and_with_the_hole_e": [0.6, 0.35], "correction_for_the_hole's_images_already_included_eV": 2.35}}], "agreement_of_the_functionals": {"shifts_whose_sign_they_agree_on": 6, "shifts_whose_sign_they_disagree_on": 0, "their_mean_span": "0.06 eV, or 6% of the shifts' mean size"}, "clean_face's_top_atoms'_binding_energies_in_r²SCAN_eV": ["Ge bonded to 3 Ge, 0.0 Å deep: 33.29", "Ge bonded to 4 Ge, 1.6 Å deep: 33.65", "Ge bonded to 3 Ge, 0.8 Å deep: 33.86"], "structure": {"about": "In Å, with z along the outward normal. The atoms with lines are numbered, and the rest of the species and the slab's nearest atoms follow.", "cell_ang": [[11.313, 0.0, 0.0], [0.0, 11.313, 0.0], [0.0, 0.0, 24.0]], "atoms": ["Si1 0.00 0.00 0.00", "N2 2.99 -2.82 -0.25", "C3 3.52 -4.11 0.20", "C4 2.42 -5.17 0.30", "Ge5 0.82 -0.67 -2.13", "Ge6 2.57 -2.47 -2.03", "H -1.15 0.91 -0.26", "H -0.48 -1.16 0.79", "H 1.02 0.74 0.79", "C 4.93 -1.47 0.63", "C 3.42 -1.64 0.52", "C 2.78 -1.65 1.91", "C 4.69 -4.62 -0.64", "H 5.39 -2.27 1.22", "H 5.41 -1.48 -0.36", "H 5.17 -0.52 1.11", "H 3.03 -0.77 -0.01", "H 3.18 -2.46 2.53", "H 1.70 -1.77 1.84", "H 2.99 -0.71 2.43", "H 3.89 -3.94 1.22", "H 2.06 -5.44 -0.70", "H 1.58 -4.80 0.88", "H 2.81 -6.08 0.76", "H 5.51 -3.89 -0.68", "H 5.08 -5.56 -0.24", "H 4.36 -4.81 -1.67", "Ge -1.02 -1.78 -3.34", "Ge 1.93 1.17 -3.32", "Ge 1.72 -4.37 -3.37", "Ge 4.50 -1.59 -3.37", "Ge 5.33 0.54 -2.54", "Ge 6.72 -6.57 -2.56", "Ge -0.43 -5.18 -2.51", "Ge 8.40 -8.26 -1.70", "Ge 4.59 -7.45 -3.34", "Ge 3.21 -5.88 -4.67", "Ge 7.59 -4.43 -3.33", "Ge 3.60 2.19 -1.72"]}, "run_times": ["the ground state of a slab in VASP, in PBEsol and then r²SCAN, with its answer to a field (97 atoms): 1,530 s on 16 vCPUs (Intel Xeon).", "the ground state of a slab in VASP, in PBEsol and then r²SCAN and then HSE06 (97 atoms): 2,580 s on 16 vCPUs (Intel Xeon).", "a core hole of a slab in VASP, in PBEsol and then r²SCAN, 6 runs (97 atoms): 576 to 850 s each on 16 vCPUs (AMD EPYC).", "a core hole of a slab in VASP, in PBEsol and then r²SCAN and then HSE06, 6 runs (97 atoms): 1,293 to 2,293 s each on 16 vCPUs (AMD EPYC, Intel Xeon)."]}